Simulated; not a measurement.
{"formula": "La6Ga11NbO28", "space_group": "C2", "property": "relaxed structure and formation energy", "method": {"name": "r²SCAN", "program": "dft", "known_error": "On oxides and halides in our tests, it missed measured formation enthalpies by 0.07 eV per atom and volumes by 1% on average. Its competing phases and elements may have used any of our builds. Put on one zero, their energies agreed within 0.13 meV per atom in nine of ten, but about one magnetic run in fifty ended in another state."}, "notes": ["The hull is built from a list of measured and predicted phases of these elements, in the same method. Most of those were relaxed by a learned potential and then loosely by DFT, which in a few left the potential's cell as it was.", "In our tests the cohesive energies of 22 transition metals missed by 0.4 eV per atom on average, and a compound carries its elements' errors in proportion.", "A label such as La1 counts that element's sites, in the structure's order.", "The relaxed crystal is itself among the listed phases, one from the Materials Project.", "In a wide-gap oxide of Ti, V, Nb, Ta, Mo or W, the gap in r²SCAN is typically 0 to 15% below the measured edge of absorption, by our tests."], "caution": "Some of these results are doubtful; see the notes after them.", "structure": {"cell": {"a": 17.583, "b": 8.239, "c": 10.249, "beta": 125.61}, "sites": [["La", "2a", 0, 0, 0], ["La", "2b", 0, 0.9855, 0.5], ["La", "4c", 0.21, 0.6293, 0.2093], ["La", "4c", 0.2141, 0.6296, 0.7145], ["Ga", "2a", 0, 0.4182, 0], ["Ga", "4c", 0.0039, 0.6563, 0.2448], ["Ga", "4c", 0.1187, 0.2954, 0.363], ["Ga", "4c", 0.1218, 0.3008, 0.8783], ["Ga", "4c", 0.1642, 0.9199, 0.8986], ["Ga", "4c", 0.1688, 0.9156, 0.4028], ["Nb", "2b", 0, 0.4164, 0.5], ["O", "4c", 0.0364, 0.2376, 0.9149], ["O", "4c", 0.0414, 0.2368, 0.4256], ["O", "4c", 0.0687, 0.57, 0.453], ["O", "4c", 0.0695, 0.8009, 0.7272], ["O", "4c", 0.073, 0.5612, 0.9512], ["O", "4c", 0.0771, 0.8004, 0.2244], ["O", "4c", 0.1073, 0.4557, 0.2303], ["O", "4c", 0.1103, 0.445, 0.7265], ["O", "4c", 0.1541, 0.1193, 0.8079], ["O", "4c", 0.1553, 0.1136, 0.3063], ["O", "4c", 0.1655, 0.9141, 0.5755], ["O", "4c", 0.1683, 0.9206, 0.0785], ["O", "4c", 0.2254, 0.3363, 0.5719], ["O", "4c", 0.2311, 0.3375, 0.0806]], "relaxed_in": "r²SCAN", "before_relaxation": {"source": "a calculated one from the Materials Project", "space_group": "P1", "cell": {"a": 8.268, "b": 9.751, "c": 9.8, "alpha": 64.19, "beta": 65.14, "gamma": 65.32}, "sites": [["La", "1a", 0, 0, 0], ["La", "1a", 0.0006, 0.5031, 0.4952], ["La", "1a", 0.4244, 0.0762, 0.0735], ["La", "1a", 0.4319, 0.5775, 0.5662], ["La", "1a", 0.8444, 0.2868, 0.2859], ["La", "1a", 0.8644, 0.7831, 0.7863], ["Ga", "1a", 0.0914, 0.8639, 0.3877], ["Ga", "1a", 0.0983, 0.3521, 0.8808], ["Ga", "1a", 0.1847, 0.0589, 0.5291], ["Ga", "1a", 0.2021, 0.5191, 0.0396], ["Ga", "1a", 0.4181, 0.2918, 0.2883], ["Ga", "1a", 0.4184, 0.6506, 0.1659], ["Ga", "1a", 0.4334, 0.1597, 0.6422], ["Ga", "1a", 0.6702, 0.413, 0.9149], ["Ga", "1a", 0.6725, 0.9194, 0.4082], ["Ga", "1a", 0.754, 0.2201, 0.689], ["Ga", "1a", 0.763, 0.7164, 0.1822], ["Nb", "1a", 0.4268, 0.7891, 0.786], ["O", "1a", 0.0832, 0.0322, 0.2065], ["O", "1a", 0.0905, 0.5308, 0.7081], ["O", "1a", 0.1159, 0.3586, 0.0619], ["O", "1a", 0.1171, 0.8753, 0.5618], ["O", "1a", 0.2038, 0.9738, 0.7409], ["O", "1a", 0.2092, 0.4961, 0.2364], ["O", "1a", 0.2646, 0.2623, 0.5237], ["O", "1a", 0.2815, 0.678, 0.3655], ["O", "1a", 0.287, 0.7847, 0.0125], ["O", "1a", 0.2892, 0.168, 0.8552], ["O", "1a", 0.3396, 0.1083, 0.3223], ["O", "1a", 0.3401, 0.6071, 0.8252], ["O", "1a", 0.4799, 0.3224, 0.0503], ["O", "1a", 0.5097, 0.797, 0.5566], ["O", "1a", 0.5638, 0.4415, 0.2228], ["O", "1a", 0.568, 0.2978, 0.591], ["O", "1a", 0.5716, 0.9425, 0.7156], ["O", "1a", 0.573, 0.7866, 0.0915], ["O", "1a", 0.628, 0.128, 0.3875], ["O", "1a", 0.6482, 0.6286, 0.8638], ["O", "1a", 0.7367, 0.9086, 0.2046], ["O", "1a", 0.7376, 0.4087, 0.7075], ["O", "1a", 0.7587, 0.0476, 0.8673], ["O", "1a", 0.7623, 0.548, 0.3644], ["O", "1a", 0.8836, 0.2808, 0.9795], ["O", "1a", 0.8846, 0.7861, 0.4782], ["O", "1a", 0.9558, 0.2087, 0.5095], ["O", "1a", 0.9772, 0.6971, 0.0106]]}}, "values": {"formation_energy_eV_per_atom": -2.733, "energy_above_hull_meV_per_atom": 6, "cohesive_energy_eV_per_atom": 5.79, "band_gap_eV": 3.93, "density_g_per_cm3": 5.89, "volume_Å3_per_atom": 13.12, "magnetic_order": "none", "dimensions_of_bonding": 3, "is_polar": true, "nearest_neighbours_Å": {"Ga–O": 1.8, "Nb–O": 1.99, "La–O": 2.38}, "neighbours": {"La1, La3 and La4": "8 O at 2.38 to 2.98 Å", "La2": "8 O (6 at 2.43 to 2.61 and 2 at 2.93 Å)", "Ga1": "6 O at 2.01 Å [GaO₆ octahedron, angles 84 to 108°]", "Ga2, Ga3 and Ga4": "5 O (4 at 1.82 to 1.90 and 1 at 2.52 to 2.59 Å) [1 more O at 2.77 to 2.80 Å]", "Ga5 and Ga6": "4 O at 1.80 to 1.85 Å [GaO₄ tetrahedron, angles 99 to 118°]", "Nb": "6 O at 1.99 Å [NbO₆ octahedron, angles 84 to 102°]", "O1, O5 and O7": "3 Ga (2 at 1.82 to 2.01 and 1 at 2.52 to 2.59 Å, the nearest two 111 to 113° apart) and 1 La at 2.38 to 2.41 Å", "O2, O3 and O8": "1 Ga at 1.87 to 1.88 Å, 1 Nb at 1.99 Å (Ga–O–Nb 116 to 118°) and 1 La at 2.43 to 2.46 Å", "O4, O6, O9, O10, O13 and O14": "2 Ga at 1.84 to 1.90 Å (118 to 120° apart) and 2 La (1 at 2.43 to 2.50 and 1 at 2.81 to 2.98 Å)", "O11 and O12": "1 Ga at 1.80 Å and 3 La at 2.58 to 2.68 Å"}, "shortest_distances_of_other_pairs_Å": {"Ga–Ga": 3.15, "Ga–Nb": 3.28, "La–Ga": 3.4, "La–Nb": 3.53}, "lowest_mixture_of_other_formulas": [{"formula": "La3Ga5O12", "space_group": "Ia-3d", "share_of_atoms": 0.725, "formation_energy_eV_per_atom": -2.747, "structure_is_from": "the Materials Project"}, {"formula": "Ga2O3", "space_group": "C2/m", "share_of_atoms": 0.145, "formation_energy_eV_per_atom": -2.087, "structure_is_from": "the Materials Project"}, {"formula": "LaNbO4", "space_group": "C2/c", "share_of_atoms": 0.13, "formation_energy_eV_per_atom": -3.424, "structure_is_from": "the Materials Project"}], "energy_above_that_mixture_meV_per_atom": 6}, "measured": ["Measured on La3Ga5.5Nb0.5O14 (Ca3Ga2Ge4O14 type, trigonal (also called orthorhombic in the paper), P321): band gap 3.95 eV (powder, 300 K, UV-vis absorption).", "Measured on La3Nb0.5Ga5.5O14 (alloy, langasite type, P321): density 5.95 g/cm³ (single crystal, 298 K)."], "notes_on_the_results": {"notes": ["DFT reaches this structure both by itself and after a learned potential has taken the relaxation's first steps. No distortion of lower symmetry was looked for, except any that an order of spins or orbitals brings, so the crystal may be unstable against one.", "The crystal's relaxation began in space group P1 with 46 atoms in the primitive cell, and ended within 0.03 Å of the higher symmetry of space group C2.", "Through their 8 O, La1 and La3 each share edges with 4 La and 5 Ga, and corners with 6 Ga. Through their 8 O, La2 and La4 each share edges with 4 La, 2 Ga and 1 Nb, and corners with 8 Ga. Through its 6 O, Ga1 shares edges with 3 La and 6 Ga. Through their 5 O, Ga2 to Ga4 each share edges with 1 La and 1 Ga, and corners with 5 La, 4 Ga (Ga–O–Ga 101 to 120°) and 1 Nb. Through their 4 O, Ga5 and Ga6 each share edges with 3 La, and corners with 3 La and 3 Ga (Ga–O–Ga 118 to 120°). Through its 6 O, Nb shares edges with 3 La, and corners with 6 Ga.", "The formation energy is relative to double hcp La, α-Ga, bcc Nb and O₂ molecules.", "Learned potentials relaxed some other structures of this formula and put them higher, and DFT didn't calculate them, so one may still be lower.", "No moments survive from a start with parallel spins.", "Whether the band gap is direct is left open, since the calculated cell is nearly 2 copies of a smaller one, whose bands it folds together."]}, "run_times": {"relaxation_and_ground_state": ["The learned potential PET-MAD, first guess at the structure, which DFT may not use (46 atoms): 18 s on 4 vCPUs (AMD EPYC).", "r²SCAN single point, 2 runs (46 atoms, 3×3×3 k-mesh, spin-polarised): 22 to 35 s each on 16 vCPUs (AMD EPYC).", "r²SCAN relaxation, 3 runs (46 atoms): from 24 s (12 k-points, 6 steps) to 61 s (3×3×3 k-mesh, 8 steps) on 16 vCPUs (AMD EPYC), summing to 2.4 min.", "r²SCAN single point with band energies, 2 runs (46 atoms, 3×3×3 k-mesh): 34 s (bands at 22 k-points) and 51 s (bands at 96 k-points) on 16 vCPUs (AMD EPYC).", "Together these used 77 vCPU-minutes."]}}